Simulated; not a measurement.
{"formula": "Cu2ZnO4", "space_group": "I4_1/a", "property": "orbital make-up of the electronic states", "method": {"name": "r²SCAN, with Löwdin's projections of the states", "program": "our DFT code", "known_error": "In our tests on 61 crystals, our DFT code and VASP agreed within 0.05 eV on a centre and 1 point on a share nine times in ten, but another choice of orbitals often changes a share by 10 to 60% of itself, and typically moves a centre by 0.1 eV, or by 0.3 for an early metal's d and 0.7 for a metal's p."}, "notes": ["Our DFT code projects the states on free atoms' orbitals, made orthogonal by Löwdin's method, and our own script averages over energy, so counts and shares are approximate.", "A shell's centre is the mean energy of the middle 80% of its filled states, over all its element's atoms, and its marks are the means around their 10% and 90% points. Its count includes its share of the bonds, so a formally empty shell has one too.", "What a shell has below the lowest energy that is counted, as in the 2s bands of N, O and F, is left out, so its count can be short.", "In our tests against measurement (in arXiv:1505.05245 and arXiv:2007.11150), r²SCAN put the d states of Zn and Cd 1.6 to 3.2 eV too high.", "Energies are from the valence-band top, and states are counted down to −12 eV, or −17 for Zn 3d. A shell may have gaps between its marks, so its centre is a mean and needn't be a level. Weight in a distant band can pull a mark far out, and the centre too.", "The shares of the highest filled and the lowest empty state are means over any states that are degenerate with them. Those within 0.3 eV can differ, since a flatter band nearby can outweigh that state.", "The rest of the states lies in shells that aren't named, such as most elements' outer s, or in no orbital, as between the atoms. Most metals' empty p shells aren't projected on, so their neighbours' counts and shares take in part of that weight.", "The remaining notes are on the crystal's structure and ground state.", "The gap of an oxide of Zn, Cd, In or tetravalent Sn in r²SCAN is often half the real one."], "structure": {"origin_choice": 2, "cell": {"a": 5.338, "c": 9.486}, "sites": [["Cu", "8c", 0, 0, 0], ["Zn", "4b", 0, 0.25, 0.625], ["O", "16f", 0.1661, 0.0462, 0.8327]], "relaxed_in": "r²SCAN", "starting_structure": "a calculated one from the Materials Project"}, "values": {"filled_shells": {"Cu 3d": {"electrons_per_atom": 9.0, "centre_eV": -3.24, "lower_mark_eV": -5.7, "upper_mark_eV": -1.3}, "Zn 3d": {"electrons_per_atom": 9.9, "centre_eV": -4.43, "lower_mark_eV": -5.5, "upper_mark_eV": -3.0}, "O 2p": {"electrons_per_atom": 5.0, "centre_eV": -3.12, "lower_mark_eV": -6.1, "upper_mark_eV": -0.5}}, "shares_within_0.3_eV_of_the_valence_band_top_percent": {"O 2p": 78, "Cu 3d": 13, "Zn 3d": 7, "the rest": 2}, "shares_within_0.3_eV_of_the_conduction_band_bottom_percent": {"O 2p": 55, "Cu 3d": 38, "Zn 3d": 1, "the rest": 5}, "shares_of_the_highest_filled_state_percent": {"O 2p": 78, "Cu 3d": 13, "Zn 3d": 8, "the rest": 1}, "shares_of_the_lowest_empty_state_percent": {"O 2p": 56, "Cu 3d": 36, "Zn 3d": 4, "the rest": 4}}, "ground_state": {"method": "r²SCAN", "program": "our DFT code", "energy_above_hull_meV_per_atom": 71, "magnetic_order": "none"}, "notes_on_the_results": {"notes": ["The remaining notes are on the crystal's structure and ground state.", "The crystal lies 71 meV per atom above another structure of this formula, one from the Materials Project in space group Fd-3m."]}, "run_times": {"this_property": ["Our DFT code, r²SCAN single point with density of states (14 atoms, 7×7×7 k-mesh, 12×12×12 k-mesh for the density of states): 18 s on 16 vCPUs (AMD EPYC)."]}}